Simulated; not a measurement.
{"formula": "Pd3In2P", "space_group": "Cmcm", "property": "optical response and colour of a metal", "method": {"name": "r²SCAN", "program": "dft", "known_error": "In our tests on 21 metals, its reflectance near 633 nm missed the measured one by 4 percentage points in the median, but by 19 to 28 in copper, TiN and AuAl₂, and in an earlier test by 38 in VN."}, "notes": ["The spectrum is that of independent particles, without local fields or spin–orbit coupling. The free electrons' damping isn't calculated, but taken as 0.1 eV. The transitions between bands are smeared by 0.1 eV, and their lifetimes, which would smooth peaks and dips, are left out.", "A reflectance is a flat surface's at normal incidence, and the colour is that of its mirror reflection in daylight. They and ε are means over polarisations. The film is free-standing and has that mean ε, and the sunlight is AM1.5G. The sphere is far smaller than the wavelength, and a value for a range is a mean over photon energy.", "The lowest plasmon is taken as the first energy at which ε₁ rises through zero with an ε₂ under 2, or under 5 if that zero is sharp. The strongest peak of energy loss can lie far higher. Over 8 eV ε₁ often grazes zero, so the plasmon can be many eV wide, and another zero could have counted. Its energy hasn't been tested against measurement."], "values": {"unscreened_plasma_energy_of_free_electrons_eV": 4.64, "least_unscreened_plasma_energy_over_polarisations_eV": 4.19, "polarisation_of_plasmon_and_onset": "along b", "lowest_plasmon_eV": 11.22, "interband_onset_eV": null, "reflectance_percent": {"450 nm": 48, "550 nm": 53, "633 nm": 57, "650 nm": 56}, "permittivity_at_633_nm": {"ε1": -4.4, "ε2": 19}, "interband_ε2": {"0.5 eV": 64, "0.75 eV": 34, "1 eV": 26, "1.25 eV": 23, "1.5 eV": 20, "2 eV": 18, "3 eV": 11, "5 eV": 7.2}, "plasmonic_quality_−ε1/ε2_at_633_nm": 0.24, "colour_CIELAB": {"L*": 78, "a*": 2, "b*": 5, "C*": 5}, "sunlight_absorbed_by_an_opaque_piece_percent": 40, "daylight_through_a_10_nm_film_percent": 30, "width_of_hyperbolic_range_eV": 0.0, "absorption_of_a_small_sphere_in_water_um2_per_um3": {"400 to 700 nm": 19, "700 to 1350 nm": 6.3}, "mean_interband_ε2_from_800_to_2500_nm": 30}, "structure": {"cell": {"a": 11.715, "b": 6.268, "c": 5.857}, "sites": [["Pd", "4a", 0, 0, 0], ["Pd", "8e", 0.3762, 0, 0], ["In", "8g", 0.189, 0.1431, 0.25], ["P", "4c", 0, 0.6991, 0.25]], "relaxed_in": "r²SCAN", "starting_structure": "a calculated one, made by putting other elements into a structure from the Materials Project or the Crystallography Open Database and relaxing it with the learned potential PET-OMat"}, "ground_state": {"method": "r²SCAN", "program": "dft", "energy_above_hull_meV_per_atom": 23, "magnetic_order": "none"}, "notes_on_the_results": {"notes": ["The free electrons' plasma energy is 4.64 eV (4.2 along a, 4.9 along b and 4.8 along c). The plasmon is given for light polarised along b, where the crystal conducts best. With the transitions between bands, the lowest plasmon lies at 11.22 eV, where that polarisation's ε₁ rises through zero and ε₂, with the free electrons' part, is 1.9.", "For light polarised along b, the ε₂ of the transitions between bands is already over 1 at 0.3 eV, the lowest energy that is looked at, so no onset is given. A clear window, in which it stays under 1 just above the plasmon, is looked for only where the plasmon lies under 5 eV.", "At 633 nm, by axis, ε is −6.4 + 23i along a, −7.8 + 19i along b and 0.99 + 14i along c. Depending on the polarisation, it reflects 62% along a, 62% along b and 46% along c, a contrast of 16 points.", "The absorption of a small sphere of it in water has no strong, clear peak between 0.5 and 5 eV, but rises to 64 μm² per μm³ by 5 eV. The sphere's plasmon needs ε₁ near −3.5 and a small ε₂.", "From 1.81 eV to 4.32 eV, ε₁ is negative for one polarisation and positive for another, and that is the widest of several such stretches. But to count as hyperbolic it has to be larger in size than ε₂ in both, and no such range is 0.05 eV wide. Within that stretch it comes nearest at 2.40 eV, where ε is −5.3 + 15i along a, −4.1 + 12i along b and 3.3 + 12i along c.", "The remaining notes are on the crystal's structure and ground state.", "The crystal's relaxation began in space group Cmc2_1 with 12 atoms in the primitive cell, and ended within 0.03 Å of the higher symmetry of space group Cmcm."]}, "run_times": {"this_property": ["r²SCAN single point with independent-particle optics (12 atoms, 300 k-points, 181 bands, k·p interpolation between the k-points): 6.2 min on 4 vCPUs (Intel Xeon)."]}}